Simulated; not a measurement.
{"formula": "Zn2P2S6", "space_group": "C2/m", "property": "relaxed structure and ground state", "method": {"name": "PBE0", "program": "dft", "in_general": "The crystal is relaxed with density functional theory in a plane-wave PAW code, using PBE0, a hybrid functional with a quarter of exact exchange, with spin. DFT starts from a learned potential's guess (PET-MAD or PET-OMat) where that lies near the starting structure, and from the starting structure too where the guess goes far. A few collinear magnetic orders are tried wherever a moment survives, and the relaxation keeps the starting symmetry unless such an order lowers it. All this is at 0 K, for perfectly ordered crystals, without zero-point energy, spin–orbit coupling, a Hubbard U or long-range dispersion forces. Here r²SCAN relaxes each crystal first and searches its magnetic orders. PBE0 then relaxes it again on a coarser k-mesh, and its energy is corrected to the usual mesh by the change that r²SCAN shows between the two. In HSE06, where we tested it, that leaves an error of about 2 meV per atom in an insulator, and up to 20 in a metal. Where both functionals give a crystal no moments and a gap of over 0.15 eV, and r²SCAN shows that the coarser mesh displaces its structure, that is corrected in the same way.", "caveats": ["Here k is in the reciprocal axes of the conventional cell. PBE0 is meant for wide gaps. In our tests, those that it put under 5 eV were 0.5 eV too wide on average, though ZnO's and AgCl's were a little too narrow."]}, "notes": ["Its formula, as written here, counts as 2 formula units."], "structure": {"cell": {"a": 5.98, "b": 10.36, "c": 7.577, "beta": 105.51}, "sites": [["Zn", "4g", 0, 0.1668, 0], ["P", "4i", 0.4491, 0, 0.8507], ["S", "4i", 0.2467, 0, 0.2192], ["S", "8j", 0.2385, 0.3361, 0.2189]], "relaxed_in": "PBE0", "starting_structure": "a calculated one from the Materials Project", "before_relaxation": {"space_group": "C2/m", "cell": {"a": 6.011, "b": 10.41, "c": 7.493, "beta": 105.37}, "sites": [["Zn", "4g", 0, 0.167, 0], ["P", "4i", 0.4493, 0, 0.847], ["S", "4i", 0.245, 0, 0.2236], ["S", "8j", 0.2384, 0.3355, 0.2238]]}}, "values": {"volume_Å3_per_atom": 22.62, "density_g_per_cm3": 2.83, "formation_energy_eV_per_atom": -0.516, "band_gap_eV": 3.88, "least_direct_gap_eV": 4.35, "magnetic_order": "none"}, "notes_on_the_results": {"notes": ["Relaxed Zn₂P₂S₆ (its formula unit is taken as ZnPS₃): space group C2/m, 10 atoms in the primitive cell, 22.62 Å³ per atom, 2.83 g/cm³", "Neighbours: Zn has 6 S at 2.57 Å [ZnS₆ octahedron, angles 85 to 96°]. P has 3 S at 2.03 Å and 1 P at 2.18 Å. S1 has 1 P at 2.03 Å and 2 Zn at 2.57 Å. S2 has 1 P at 2.03 Å and 2 Zn at 2.57 Å. The shortest Zn–Zn distance is 3.45 Å.", "The strongest bonds, judged by their lengths, form layers, and the shortest contact between those is S–S at 4.52 Å.", "Formation energy: −0.516 eV per atom, from hcp Zn (space group P6_3/mmc), black P (space group Cmce; measured enthalpies usually start from red P or else from white P, which lies higher) and orthorhombic S₈ (space group Fddd).", "Magnetism: no moments.", "r²SCAN had relaxed the crystal to 20.78 Å³ per atom.", "Band gap (PBE0): 3.88 eV, indirect, from a point near k = (0.35, 1, −0.37) to Γ. The least direct gap is 4.35 eV, at Γ. On this structure r²SCAN's gap is 2.54 eV, and its least direct gap is 2.98 eV. Here k is in the reciprocal axes of the conventional cell. PBE0 is meant for wide gaps. In our tests, those that it put under 5 eV were 0.5 eV too wide on average, though ZnO's and AgCl's were a little too narrow."]}, "run_times": {"this_calculation": ["r²SCAN single point, 3 runs (10 atoms): from 4 s (24 k-points) to 8 s (160 k-points) on 4 vCPUs (AMD EPYC), summing to 19 s.", "r²SCAN relaxation (10 atoms, 48 k-points, 9 steps): 12 s on 4 vCPUs (AMD EPYC).", "r²SCAN relaxation (10 atoms, 200 k-points, 2 steps): 6 s on 16 vCPUs (AMD EPYC).", "PBE0 relaxation, 2 runs (10 atoms): 21 s (24 k-points, 4 steps) and 47 s (30 k-points, 10 steps) on 16 vCPUs (AMD EPYC).", "r²SCAN single point with band energies (10 atoms, 45 k-points, bands at 109 k-points): 7 s on 16 vCPUs (AMD EPYC).", "r²SCAN single point with band energies, 3 runs (10 atoms, 45 k-points): from 4 s (bands at 10 k-points) to 8 s (bands at 63 k-points) on 4 vCPUs (AMD EPYC), summing to 19 s.", "PBE0 single point with band energies (10 atoms, 45 k-points, bands at 7 k-points): 14 s on 16 vCPUs (AMD EPYC).", "Together these used 29 vCPU-minutes."]}}